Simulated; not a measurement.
{"formula": "CdScO(AsO4)", "space_group": "C2/c", "property": "band gap", "method": {"name": "HSE06, without phonons or spin–orbit coupling, but for the values that name the coupling", "program": "dft", "known_error": "In our tests on 31 oxides and halides of Zn, Cd, Ga, In, Ge, Sn or Sb, HSE06's gap was nearly always narrower than the measured one, by 0.55 eV on average."}, "structure": {"cell": {"a": 7.002, "b": 8.842, "c": 7.398, "beta": 113.65}, "sites": [["Cd", "4e", 0, 0.3226, 0.25], ["Sc", "4a", 0, 0, 0], ["As", "4e", 0, 0.6676, 0.25], ["O", "4e", 0, 0.086, 0.25], ["O", "8f", 0.1015, 0.2232, 0.6234], ["O", "8f", 0.1726, 0.4542, 0.9097]], "relaxed_in": "r²SCAN", "starting_structure": "a calculated one from the Alexandria database"}, "values": {"band_gap_eV": 3.8, "gap_type": "direct", "valence_top_at": "Γ", "conduction_bottom_at": "Γ", "least_direct_gap_eV": 3.8, "band_gap_with_spin_orbit_eV": 3.8}, "ground_state": {"method": "r²SCAN", "program": "dft", "energy_above_hull_meV_per_atom": 28, "band_gap_eV": 2.73, "magnetic_order": "none"}, "notes_on_the_results": {"notes": ["Spin–orbit coupling doesn't change the gap in r²SCAN on this structure, and so is taken not to change HSE06's."]}, "run_times": {"this_property": ["HSE06 single point with band energies (16 atoms, 45 k-points, bands at 5 k-points): 38 s on 16 vCPUs (Intel Xeon).", "r²SCAN+SOC single point with band energies (16 atoms, 45 k-points, with a search for the band edges over many further k-points): 17 s on 16 vCPUs (Intel Xeon).", "Together these used 15 vCPU-minutes.", "Of these, the runs added for a study of the band edges with spin–orbit coupling (methods run: r²SCAN+SOC) used 4.5 vCPU-minutes.", "A calculation may also rest on runs that weren't added for it."]}}